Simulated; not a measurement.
{"formula": "Rb2NpI5Cl", "space_group": "I4mm", "property": "altermagnetism and spin splitting", "method": {"name": "r²SCAN+U (U = 1 eV on Np)", "program": "dft", "known_error": "Its classing of a given order agreed with a second analysis for all 137 antiferromagnets in our tests, so it is as sure as the calculated order and structure."}, "notes": ["In the calculated order, spins are opposed in all of the Np–Np pairs at 8.22 Å and in none at 8.49 Å. The real crystal's pattern can be another.", "The values leave out spin–orbit coupling.", "The remaining notes are on the crystal's structure and ground state.", "The moments on neptunium are the spins alone, without the orbital moment, which opposes the spin and is usually as large or larger. The real moments on neptunium, and their order, may be quite different, or they may vanish.", "With spin–orbit coupling a gap in r²SCAN+U is usually too narrow, so it needn't be nearer the real one than the gap without.", "r²SCAN+U can choose the wrong magnetic order, or give one to a crystal that really has none."], "structure": {"cell": {"a": 8.489, "c": 11.237}, "sites": [["Rb", "4b", 0, 0.5, 0], ["Np", "2a", 0, 0, 0.2453], ["I", "2a", 0, 0, 0.51], ["I", "8c", 0.2509, 0.2509, 0.2524], ["Cl", "2a", 0, 0, 0.0169]], "relaxed_in": "r²SCAN+U (U = 1 eV on Np)", "starting_structure": "a calculated one from the Alexandria database"}, "values": {"is_altermagnet": false, "largest_spin_moment_within_a_sphere_μB": 2.97}, "ground_state": {"method": "r²SCAN+U", "program": "dft", "energy_above_hull_meV_per_atom": 41, "magnetic_order": "antiferromagnetic"}, "notes_on_the_results": {"notes": ["It isn't an altermagnet, since a translation takes one spin's atoms to the other's, which makes the two spins' bands the same at every k-point. None of the orders that were searched is one.", "The remaining notes are on the crystal's structure and ground state.", "The spins lie 8.2 Å or more apart and hardly couple, so they would be paramagnetic at all but the lowest temperatures."]}}